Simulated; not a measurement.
{"formula": "CaSe", "space_group": "Fm-3m", "property": "point defect", "of": {"defect": "Ca vacancy"}, "method": {"name": "HSE06 supercell at one k-point, with the atoms held where r²SCAN+rVV10 left them after a search in PBEsol, and corrected for its size", "program": "VASP 6.6.1, with our DFT code for the band gap and the permittivities, and pydefect 0.10.1 for the correction", "known_error": "This sort of defect wasn't checked systematically, but donors' levels deeper than 0.1 eV were 0.3 eV from measured ones on average, and anion vacancies' 0.5 eV; it binds localised holes less deeply than our study in r²SCAN, by up to 2 eV in the widest gaps."}, "notes": ["Charges from +4 to −2 were calculated, in a supercell of 54 atoms whose images lie 12.5 Å apart. There, at one mean-value k-point, away from Γ, VASP relaxed 30 defect structures with PBEsol, and then, with r²SCAN+rVV10, the best at each charge that the defect held. A relaxation stops, often at its first step in the second functional, once it is predicted to gain under 4 meV more in the first or 8 meV in the second, and that gain is counted. One that runs out of steps may have up to 50 meV left. The size correction (after Kumagai and Oba) uses a static permittivity of 10.8.", "At a charge of 0 or above, the vacancy's holes can bond the anions around it in many ways. So further starting structures brought those anions together, or moved one towards the empty site. The most promising new structures, if any, were also relaxed in r²SCAN+rVV10, and count where it finds them clearly lower. A still lower one isn't ruled out.", "The remaining notes are on the crystal's structure and ground state.", "The gap in r²SCAN+rVV10 is typically 20 to 30% too narrow, by our tests."], "caution": "Some of these results are doubtful; see the notes after them.", "structure": {"cell": {"a": 5.908}, "sites": [["Ca", "4a", 0, 0, 0], ["Se", "4b", 0.5, 0.5, 0.5]], "relaxed_in": "r²SCAN+rVV10", "starting_structure": "a measured one from the Crystallography Open Database"}, "values": {"host_band_gap_eV": 2.97, "stable_charges": null, "transition_levels": [{"charges": "+2/-2", "above_valence_band_eV": null, "below_conduction_band_eV": null}]}, "ground_state": {"method": "r²SCAN+rVV10", "program": "our DFT code", "energy_above_hull_meV_per_atom": 0, "magnetic_order": "none"}, "notes_on_the_results": {"notes": ["VASP then ran HSE06 on five of the defect's structures and on the perfect cell, with the atoms held. Those are the states that were stable in r²SCAN or might become so, and the hybrid hasn't tested any other charge. The valence-band top is the perfect cell's highest level, moved by r²SCAN's step from its k-point to the true top, and the gap of 3.0 eV is HSE06's by our DFT code.", "As the Fermi level rises through the gap, the defect's charge seems to go from +2 to −2. (+2/−2) isn't settled: at a charge of 0, a further hole may well be held like the one before it, but this method can't show by how much. The charge of +2 may not be stable at all, since the state at a charge of −1 may lie lower.", "Counting from the valence-band top, the study from r²SCAN+rVV10's energies, in the same gap, has (+2/−1) unsettled at 0.25 eV; (−1/−2) at 0.84 eV. That study's energy at a charge of −1 isn't plain r²SCAN's, whose self-interaction tends to spread a carrier. The trapped hole's energy is taken from its orbital, as calculated in the same structure without that carrier. Not all of that study's levels are settled.", "At a charge of −2, its 6 nearest Se (at first 2.95 Å away) move about 0.1 Å outwards. At a charge of +2, one Se atom nearby moves 2.5 Å, into the empty site, and then has 4 Se at 2.72 to 2.76 Å.", "With self-interaction taken out, the study in r²SCAN traps a hole 0.84 eV from the valence-band top, at a charge of −1. Methods can differ by half an eV or more on such a carrier, even on one structure.", "These further numbers aren't settled. A state at a charge of −1 isn't counted, since a carrier is bound less than in r²SCAN with its self-interaction taken out. If it is counted, then by HSE06's own states, at +3, +2, +1, −1 and −2, the metastable (−1/−2) lies 0.43 eV above the valence-band top, and (+2/−2) lies 0.49 eV above the valence-band top. The energy of so spread a hole depends on the cell. At its one k-point, the perfect crystal's highest filled level lies 0.22 eV below the valence-band top, and the hole gains up to 0.09 eV by exchange with itself.", "At a charge of +2 it has in effect become Se on Ca's site beside a vacancy of Se. No barrier to that change was calculated, so a plain vacancy may persist, with other levels. Only the nearest neighbours are listed, so longer bonds may be left out.", "HSE06 often makes so wide a gap too narrow, by a few tenths of an eV or, in the widest, by over 2 eV, so levels may lie further from one edge or both than is given, and one just inside the true gap may be missed."]}, "run_times": {"this_property": ["Our DFT code, r²SCAN single point, 2 runs (2 atoms): 4 s (6×6×6 k-mesh) and 4 s (9×9×9 k-mesh) on 4 vCPUs (AMD EPYC).", "Our DFT code, r²SCAN single point with band energies, 2 runs (2 atoms, 6×6×6 k-mesh): 4 s (bands at 46 k-points) and 4 s (bands at 6 k-points) on 4 vCPUs (AMD EPYC).", "Our DFT code, HSE06 single point (2 atoms, 6×6×6 k-mesh): 4 s on 16 vCPUs (AMD EPYC).", "Our DFT code, r²SCAN single point with band energies (2 atoms, 7×7×7 k-mesh, bands at 4 k-points): 4 s on 4 vCPUs (AMD EPYC).", "Our DFT code, r²SCAN DFPT Γ-point phonons, permittivity and Born charges with their ground state (2 atoms, 6×6×6 k-mesh, further k-points of its own for the field's response): 11 s on 4 vCPUs (AMD EPYC).", "pydefect, finite-size charge corrections, 38 runs: 2 to 3 s each on 4 vCPUs (AMD EPYC), summing to 84 s.", "Its runs, timed or not, include those on the perfect crystal, and the semilocal search for the defect's structures."]}}